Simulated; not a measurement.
{"material": "amorphous SiO₂/largely crystalline HfO₂ with an oxide layer of 75% Dy and 25% Tl", "family": "dipole layers between amorphous silica and largely crystalline hafnia", "design": {"dopant": "Tl", "codopant": "Dy", "share": 75}, "added_cations_1e14_per_cm2": {"Dy": 5.44, "Tl": 1.81}, "method": "Learned potentials made this structure. NEP89 quenched the two films, and PET-MAD relaxed them, and then, with every mass set to 25 u, melted the middle of the stack at 5000 K, held it at 3200 K for 4.5 ps, cooled it to 1400 K in 9 ps and then to 100 K, and relaxed it. r²SCAN in our DFT code at 500 eV (PAW, Γ point, dipole correction) then relaxed it for up to 12 steps, towards 0.12 eV/Å. Atoms tagged 0 stayed where the potentials put them, and those tagged 2 moved as one body. The undoped stacks' and crystalline oxides' values were calculated beforehand in our DFT code, with the same PAW files. A threshold shift is the vacuum step of a blank, which is the same stack with a layer of HfO₂, less this stack's. The learned potential is poor for open 4f shells, so it melted Y in place of Dy, and only the DFT relaxation tells the two apart. There Dy is trivalent, with its 4f electrons held in the core, so their levels are left out of the gap.", "check_against_measurements": "This method missed its check: for six elements, differences between mean shifts were 0.32 V off, where 0.25 was allowed and predicting no change gives 0.44. That supports a large change's direction, and not its size. The other quantities are unchecked. Measured with Dy alone, in other stacks: about −0.25 V from a 1 nm cap, of which an unknown share reached the interface (Van Elshocht et al., Journal of Vacuum Science and Technology B 27, 209, 2009). No measured shift was compared for Tl.", "limits": "There is no silicon channel, gate metal or fixed charge, and the layer was put at the interface by hand. The potentials have no explicit long-range electrostatics. PET-MAD's energies favour large dipoles more than r²SCAN's do, so it probably exaggerates differences between layers. The slab's free faces can set its gap. The melt's height is fixed by an assumed volume for each oxide, which the added thickness mostly repeats.", "note": "This is one small glass. Its step scatters from glass to glass by 0.6 to 1.2 V, depending on the layer, so only the mean of many is a prediction. A state's shares are as our DFT code divides it among the atoms, and another division would give other shares.", "caution": "Some of these results are doubtful; see the notes after them.", "zero_of_the_shifts": "The blank only adds HfO₂ to HfO₂, which should shift nothing, yet its vacuum step lies 0.26 ± 0.05 V from that of the stack with no layer, for an unknown cause. So the zero of these shifts is unsure by about that much, and those from the blank were mostly more negative than the measured ones.", "threshold_shift_of_all_cells_V": {"mean": -0.504, "standard_error": 0.078, "cells": 124, "mean_from_the_stack_with_no_layer": -0.222}, "r2SCAN": {"vacuum_step_hafnia_less_silica_eV": -1.934, "slab_gap_eV": 3.53, "highest_filled_state_shares": {"O": 0.75, "Si": 0.03, "Hf": 0.0, "Dy": 0.01, "Tl": 0.21}, "lowest_empty_state_shares": {"O": 0.4, "Si": 0.0, "Hf": 0.6, "Dy": 0.0, "Tl": 0.0}, "threshold_shift_V": 0.936, "largest_force_left_eV_per_angstrom": 0.118, "dopants": {"Dy": {"effective_coordination_number": 5.21, "oxygen_bond_angstrom": 2.239, "share_of_its_oxygens_on_Si": 0.39, "share_of_its_oxygens_on_Hf": 0.75}, "Tl": {"effective_coordination_number": 2.92, "oxygen_bond_angstrom": 2.531, "share_of_its_oxygens_on_Si": 0.75, "share_of_its_oxygens_on_Hf": 0.38}}, "Si_O_Si_bridges": 40, "oxygens_on_one_Si": 16, "O_O_bonds": 0}, "structure_from_the_learned_potentials": {"cell_angstrom": [10.5, 10.5, 29.0], "elements": "O O Si Si Si Si O Si O O O Si O O O O O O O O Si Si Si Si O O O O O O O Si O O O O O O Si O Si O O O Si Si Si Si O O Si Si Si O O O Si O O O O O O Si Si Si O O O O O O Hf O O O Hf O Hf O O Hf Hf O Hf O O O O Hf O Hf Hf O O O O O O O O O O O O O O O O Hf O O Hf Hf O Hf O O O O Hf Hf Hf O Hf Hf Hf Hf O O O O O O Hf O O O O Hf Hf O O Hf O Dy Tl Dy Tl O O O O Dy O O O O O Dy Dy Dy", "tags": "010000111110011101010010010000100010011011011011111011111011000100110000112111222221222122211122112221212111111212222112121212211211222112112121111111111111111111", "positions_angstrom": [[1.488, 1.186, 6.818], [3.594, 1.37, 9.886], [5.208, 3.607, 6.162], [2.001, 6.512, 8.382], [0.108, 1.765, 7.512], [2.524, 10.424, 6.592], [9.21, 3.171, 11.053], [9.973, 0.16, 13.138], [4.048, 3.439, 11.534], [3.026, 1.166, 12.377], [9.359, 0.033, 16.503], [10.142, 4.735, 7.812], [2.964, 9.984, 8.11], [8.146, 5.636, 11.355], [5.178, 9.54, 9.732], [7.527, 10.428, 10.643], [0.076, 7.246, 5.018], [0.901, 0.489, 13.907], [6.92, 10.474, 6.03], [3.308, 0.186, 14.698], [5.449, 0.636, 6.364], [6.545, 5.991, 6.303], [4.257, 5.046, 11.299], [3.738, 6.014, 6.026], [5.057, 3.62, 7.778], [6.752, 3.999, 9.887], [7.717, 6.801, 5.547], [5.443, 2.107, 5.685], [2.614, 6.814, 5.194], [1.752, 9.341, 5.66], [2.35, 7.203, 9.804], [5.653, 4.68, 8.841], [9.348, 0.839, 7.003], [1.266, 7.563, 7.386], [6.929, 7.79, 10.377], [9.539, 5.99, 6.991], [3.376, 6.123, 7.611], [2.403, 8.184, 12.461], [8.299, 4.335, 10.338], [9.103, 8.836, 6.133], [2.351, 1.21, 13.863], [0.053, 1.741, 9.132], [10.342, 3.314, 7.032], [6.925, 5.652, 15.691], [10.183, 1.29, 17.085], [9.23, 7.217, 5.947], [3.011, 2.217, 11.158], [6.893, 6.746, 11.627], [4.448, 5.246, 9.722], [9.078, 4.6, 8.989], [10.466, 2.127, 10.705], [4.172, 0.146, 8.989], [2.001, 7.003, 11.397], [8.674, 0.842, 13.879], [7.352, 7.386, 13.042], [9.855, 9.072, 13.101], [7.781, 4.615, 16.547], [7.96, 9.428, 8.227], [1.477, 2.758, 10.982], [10.22, 0.868, 11.664], [6.523, 4.466, 5.736], [3.907, 4.44, 5.598], [3.986, 0.092, 5.844], [6.899, 9.353, 9.672], [1.427, 7.761, 5.77], [8.323, 10.082, 6.801], [2.952, 5.741, 11.904], [0.47, 6.603, 11.448], [5.176, 6.732, 5.836], [1.083, 5.178, 8.422], [6.45, 5.825, 7.954], [5.37, 0.556, 7.983], [0.42, 1.523, 19.921], [9.235, 5.618, 20.31], [7.531, 4.212, 22.16], [5.774, 8.083, 20.079], [7.371, 6.806, 19.782], [9.135, 2.903, 20.342], [7.532, 7.993, 23.539], [0.536, 6.747, 21.957], [4.031, 4.218, 22.169], [5.782, 5.329, 22.443], [4.029, 7.996, 23.544], [9.016, 8.071, 19.691], [5.782, 0.085, 22.451], [0.531, 4.217, 22.169], [9.281, 1.448, 23.932], [0.868, 3.303, 19.075], [2.28, 1.452, 23.939], [4.031, 2.748, 23.563], [5.781, 1.45, 23.929], [8.828, 8.92, 17.725], [9.542, 4.205, 18.866], [2.326, 5.595, 20.289], [2.281, 9.145, 23.976], [2.281, 3.897, 23.982], [4.202, 0.319, 18.213], [8.974, 7.791, 16.028], [9.278, 3.893, 23.981], [0.534, 9.471, 22.159], [4.024, 1.499, 21.976], [2.206, 8.16, 19.809], [2.28, 6.702, 23.922], [2.275, 0.672, 20.285], [7.53, 1.495, 21.974], [1.85, 4.784, 16.467], [2.214, 2.783, 14.263], [6.06, 2.572, 19.594], [0.9, 0.743, 17.999], [3.066, 8.732, 14.268], [7.093, 7.797, 17.946], [4.019, 6.747, 21.958], [0.796, 3.887, 15.124], [0.533, 7.995, 23.544], [5.783, 9.14, 23.971], [2.281, 0.09, 22.457], [7.531, 9.467, 22.153], [5.754, 5.513, 20.23], [4.665, 7.71, 14.592], [4.029, 9.472, 22.159], [4.183, 1.48, 19.811], [0.531, 2.748, 23.564], [5.749, 9.445, 18.462], [9.282, 6.698, 23.911], [0.392, 7.231, 19.85], [9.281, 5.328, 22.443], [2.281, 5.335, 22.448], [3.98, 7.047, 19.778], [5.795, 0.209, 20.312], [5.784, 3.894, 23.982], [6.986, 3.181, 16.496], [9.159, 2.097, 18.098], [5.779, 6.7, 23.91], [0.533, 1.5, 21.976], [7.531, 2.746, 23.56], [0.451, 5.807, 18.407], [7.567, 10.478, 18.439], [9.28, 9.138, 23.969], [0.174, 5.632, 14.366], [7.711, 1.43, 19.86], [9.283, 0.084, 22.452], [3.964, 5.709, 18.205], [7.53, 6.741, 21.955], [2.296, 4.621, 18.493], [0.014, 2.256, 15.878], [0.386, 6.802, 16.318], [6.609, 1.12, 12.267], [7.53, 1.038, 15.728], [4.401, 5.205, 14.729], [9.413, 4.57, 16.55], [7.643, 5.054, 18.225], [6.458, 9.764, 16.222], [9.41, 0.269, 20.348], [6.779, 7.798, 15.257], [5.57, 5.801, 11.936], [1.994, 8.238, 15.834], [3.598, 3.106, 18.758], [0.31, 8.391, 18.013], [4.16, 8.247, 18.091], [9.617, 7.01, 12.947], [5.541, 4.208, 18.404], [2.346, 9.425, 17.89]]}, "structure_after_r2SCAN": {"cell_angstrom": [10.5, 10.5, 29.0], "elements": "O O Si Si Si Si O Si O O O Si O O O O O O O O Si Si Si Si O O O O O O O Si O O O O O O Si O Si O O O Si Si Si Si O O Si Si Si O O O Si O O O O O O Si Si Si O O O O O O Hf O O O Hf O Hf O O Hf Hf O Hf O O O O Hf O Hf Hf O O O O O O O O O O O O O O O O Hf O O Hf Hf O Hf O O O O Hf Hf Hf O Hf Hf Hf Hf O O O O O O Hf O O O O Hf Hf O O Hf O Dy Tl Dy Tl O O O O Dy O O O O O Dy Dy Dy", "tags": "010000111110011101010010010000100010011011011011111011111011000100110000112111222221222122211122112221212111111212222112121212211211222112112121111111111111111111", "positions_angstrom": [[1.488, 1.186, 6.818], [3.591, 1.382, 9.859], [5.208, 3.607, 6.162], [2.001, 6.512, 8.382], [0.108, 1.765, 7.512], [2.524, 10.424, 6.592], [9.2, 3.142, 11.037], [9.956, 0.132, 13.095], [4.034, 3.405, 11.536], [3.045, 1.072, 12.322], [9.507, -0.038, 16.313], [10.142, 4.735, 7.812], [2.964, 9.984, 8.11], [8.143, 5.607, 11.324], [5.176, 9.541, 9.734], [7.536, 10.32, 10.683], [0.076, 7.246, 5.018], [0.894, 0.477, 13.838], [6.92, 10.474, 6.03], [3.29, 0.145, 14.685], [5.449, 0.636, 6.364], [6.545, 5.991, 6.303], [4.251, 5.005, 11.293], [3.738, 6.014, 6.026], [5.057, 3.62, 7.778], [6.749, 3.969, 9.871], [7.717, 6.801, 5.547], [5.443, 2.107, 5.685], [2.614, 6.814, 5.194], [1.752, 9.341, 5.66], [2.384, 7.206, 9.786], [5.653, 4.68, 8.841], [9.348, 0.839, 7.003], [1.266, 7.563, 7.386], [6.887, 7.724, 10.295], [9.539, 5.99, 6.991], [3.376, 6.123, 7.611], [2.391, 8.152, 12.408], [8.294, 4.304, 10.317], [9.103, 8.836, 6.133], [2.362, 1.155, 13.803], [0.063, 1.732, 9.127], [10.342, 3.314, 7.032], [7.042, 5.637, 15.492], [10.315, 1.244, 16.857], [9.23, 7.217, 5.947], [3.005, 2.181, 11.151], [6.881, 6.713, 11.567], [4.441, 5.224, 9.721], [9.075, 4.586, 8.978], [10.462, 2.101, 10.695], [4.172, 0.146, 8.989], [1.996, 6.966, 11.355], [8.648, 0.811, 13.822], [7.364, 7.397, 12.946], [9.868, 9.046, 13.06], [7.891, 4.619, 16.37], [7.96, 9.428, 8.227], [1.465, 2.722, 11.014], [10.185, 0.833, 11.622], [6.523, 4.466, 5.736], [3.907, 4.44, 5.598], [3.986, 0.092, 5.844], [6.896, 9.312, 9.652], [1.427, 7.761, 5.77], [8.323, 10.082, 6.801], [2.945, 5.712, 11.879], [0.468, 6.562, 11.357], [5.176, 6.732, 5.836], [1.083, 5.178, 8.422], [6.45, 5.825, 7.954], [5.37, 0.556, 7.983], [0.553, 1.463, 19.691], [9.376, 5.554, 20.1], [7.664, 4.147, 21.93], [5.908, 8.022, 19.866], [7.497, 6.755, 19.558], [9.262, 2.843, 20.116], [7.664, 7.928, 23.309], [0.669, 6.681, 21.728], [4.164, 4.153, 21.94], [5.915, 5.264, 22.213], [4.162, 7.931, 23.315], [9.136, 8.006, 19.496], [5.914, 0.02, 22.222], [0.664, 4.152, 21.939], [9.414, 1.382, 23.702], [0.988, 3.252, 18.864], [2.413, 1.387, 23.709], [4.164, 2.683, 23.333], [5.914, 1.384, 23.699], [8.98, 8.875, 17.544], [9.67, 4.16, 18.653], [2.458, 5.532, 20.067], [2.414, 9.079, 23.746], [2.414, 3.832, 23.752], [4.323, 0.276, 17.997], [9.098, 7.755, 15.864], [9.41, 3.827, 23.751], [0.667, 9.406, 21.929], [4.156, 1.434, 21.746], [2.353, 8.093, 19.59], [2.412, 6.637, 23.693], [2.403, 0.596, 20.056], [7.662, 1.429, 21.744], [1.93, 4.733, 16.271], [2.294, 2.74, 14.163], [6.179, 2.51, 19.384], [1.05, 0.724, 17.758], [3.154, 8.7, 14.154], [7.221, 7.78, 17.731], [4.152, 6.682, 21.729], [0.852, 3.872, 14.933], [0.666, 7.929, 23.314], [5.916, 9.075, 23.741], [2.414, 0.025, 22.227], [7.664, 9.402, 21.923], [5.875, 5.452, 19.999], [4.758, 7.695, 14.455], [4.162, 9.406, 21.929], [4.313, 1.422, 19.59], [0.664, 2.682, 23.334], [5.864, 9.403, 18.242], [9.415, 6.632, 23.681], [0.53, 7.174, 19.643], [9.414, 5.263, 22.213], [2.414, 5.269, 22.218], [4.123, 6.978, 19.549], [5.93, 0.143, 20.084], [5.917, 3.829, 23.752], [7.067, 3.198, 16.391], [9.27, 2.035, 17.87], [5.912, 6.635, 23.68], [0.666, 1.434, 21.747], [7.664, 2.68, 23.33], [0.579, 5.759, 18.207], [7.68, 10.475, 18.163], [9.413, 9.072, 23.739], [0.269, 5.635, 14.194], [7.837, 1.389, 19.631], [9.416, 0.019, 22.222], [4.089, 5.648, 17.965], [7.662, 6.676, 21.725], [2.424, 4.556, 18.276], [0.059, 2.236, 15.658], [0.509, 6.751, 16.147], [6.641, 1.151, 12.182], [7.61, 1.023, 15.732], [4.514, 5.194, 14.672], [9.52, 4.545, 16.349], [7.776, 5.066, 18.035], [6.478, 9.751, 16.051], [9.535, 0.207, 20.104], [6.866, 7.795, 15.118], [5.576, 5.754, 11.922], [2.129, 8.156, 15.717], [3.722, 3.054, 18.565], [0.443, 8.359, 17.844], [4.3, 8.19, 17.875], [9.623, 6.992, 12.859], [5.671, 4.139, 18.18], [2.479, 9.379, 17.696]]}, "notes_on_the_results": {"known_limit": "Where our DFT code holds a lanthanide's 4f shell in the core, it uses pslibrary's PAW files with an added f projector. That projector was set by agreement with VASP, so a repeat in VASP isn't wholly independent. "}, "run_times": ["melt and quench of 2 cells with the learned potential PET-MAD, 64 runs (162 atoms): 2,609 to 7,715 s each on 4 vCPUs (AMD EPYC, Intel Xeon).", "r²SCAN relaxation in our DFT code, 124 runs (162 atoms): 99 to 851 s each on 16 vCPUs (AMD EPYC, Intel Xeon).", "HSE06 single point in our DFT code, 4 runs (162 atoms): 441 to 795 s each on 16 vCPUs (AMD EPYC, Intel Xeon)."]}